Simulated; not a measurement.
{"formula": "MgZn7Se8", "space_group": "F-43m", "property": "a dopant's or impurity's charge states, levels and formation energy", "of": {"defect": "Ca on Zn's site", "site": ["Zn", "4b", 0.5, 0.5, 0.5]}, "series": ["Guests on Zn's site in MgZn7Se8 (F-43m)", "Ca on Zn's site in different crystals"], "results": {"r²SCAN": {"method": {"name": "r²SCAN supercell at one k-point, searched from several starting structures in PBEsol, corrected for its size, and set against HSE06's band edges, with the energies of the states that are stable or nearly so from a larger supercell of 128 atoms", "program": "VASP 6.6.1 for the supercells and the alignment of the band edges, and our DFT code for the host's permittivities, gap in HSE06 and competing phases, with our own scripts for the search, the relaxations and the size correction", "known_error": "As it's run here, against 16 measured levels of s and p elements on a site (12 in Si or Ge), this method was 0.09 eV off on average, or 7% of the gap (34% at worst), where guessing mid-gap is 31% off. That passed our mark. It gave no value for 2 more. The tests of the method as it's run here weren't blind: the calculation, and our rules for which values count, were refined after results on those cases had been seen, though nothing was fitted to them. Formation energies were checked only for 8 interstitial 3d metals in Si, and were 0.43 eV (16%) from measured ones on average, and mostly too low.", "formation_energies": "They are VASP's, all shifted by under 0.01 eV, which is our DFT code's difference from it on single points at a charge of 0, each with its own elements. That is because VASP's PAW files here are lighter."}, "values": {"host_band_gap_in_HSE06_eV": 2.5, "stable_charges": [0], "transition_levels": [], "formation_energy_with_fermi_level_at_valence_band_top_eV": {"+2": 1.66, "0": 1.15}, "formation_energy_with_fermi_level_in_mid_gap_eV": 1.15, "growth_for_these_energies": {"favours_the_defect": "most", "chemical_potentials_from_elements_at_0_K_eV": {"Ca": -4.59, "Zn": -1.67}, "in_equilibrium_with": ["the phases into which the crystal would decompose, in its place", "solid ZnSe from the Materials Project", "solid CaSe from the Materials Project"]}}, "bader_charges": {"method": "Bader's partition of r²SCAN's density in our DFT code, on VASP's structures and spins, in units of e. They are usually much smaller than formal charges.", "by_the_cell's_charge": {"0": {"guest": 1.48, "atom_that_it_replaces": 0.84, "nearest_neighbours": [{"element": "Se", "count": 4, "mean_charge": -1.0, "in_the_perfect_crystal": -0.84}]}}}, "second_code": {"method": "Our DFT code repeated the stable states in r²SCAN as single points on VASP's structures and spins, with its own PAW files and its own energies of the elements. It then searched each for a lower electronic state, with the spin free and the atoms held. The structures, the band edges, any change in a larger supercell and any hydrogen-like estimate are taken from the first calculation, so those aren't checked.", "formation_energy_from_the_elements_in_mid_gap": {"VASP_eV": -1.77, "dft_eV": -1.77, "difference_as_percent": 0.2}, "search_by_charge": {"0": "It found no state more than 0.05 eV lower."}}}, "HSE06": {"method": {"name": "HSE06 supercell at one k-point, with the atoms relaxed from where r²SCAN left them after a search in PBEsol, and corrected for its size, with r²SCAN's changes of energy in a larger supercell of 128 atoms", "program": "Our DFT code, after the semilocal runs in VASP 6.6.1, with our own scripts for the search, the relaxations and the size correction", "known_error": "As it's run here, against 18 measured levels of s and p elements on a site (13 in Si or Ge), this method was 0.08 eV off on average, or 9% of the gap (36% at worst), and mostly too high, where guessing mid-gap is 32% off. That passed our mark. The tests of the method as it's run here weren't blind: the calculation, and our rules for which values count, were refined after results on those cases had been seen, though nothing was fitted to them."}, "values": {"host_band_gap_eV": 2.5, "stable_charges": [0], "transition_levels": []}}, "DD-RSH-CAM": {"method": {"name": "DD-RSH-CAM supercell at one k-point, with the atoms relaxed from where r²SCAN left them after a search in PBEsol, and corrected for its size, with r²SCAN's changes of energy in a larger supercell of 128 atoms", "program": "Our DFT code, after the semilocal runs in VASP 6.6.1, with our own scripts for the search, the relaxations and the size correction", "known_error": "As it's run here, against 16 measured levels of s and p elements on a site (13 in Si or Ge), this method was 0.10 eV off on average, or 10% of the gap (42% at worst), and mostly too high, where guessing mid-gap is 31% off. That passed our mark. It gave no value for 2 more. The tests of the method as it's run here weren't blind: the calculation, and our rules for which values count, were refined after results on those cases had been seen, though nothing was fitted to them."}, "values": {"host_band_gap_eV": 3.2, "stable_charges": [2, 0], "further_charges_may_be_stable": true, "transition_levels": [{"charges": "+2/0", "above_valence_band_eV": 0.09, "below_conduction_band_eV": 3.11}]}}}, "agreement": "The functionals r²SCAN, HSE06 and DD-RSH-CAM disagree on whether this defect can turn positive (a donor level): in r²SCAN and HSE06 it is stable at a charge of 0; in DD-RSH-CAM at +2 and 0. A level counts here however deep it is, and needn't dope the crystal. Further charges may be stable in DD-RSH-CAM. No level has a value in two of them. These results aren't independent: the hybrids start from r²SCAN's structures and spins, or from each other's, and try no other charge, and r²SCAN takes HSE06's band edges.", "formation_energy_from_the_elements_in_mid_gap": {"about": "The guest comes from its element at 0 K, and any atom that it replaces returns to its own, so no compound limits their chemical potentials. The Fermi level is in the middle of HSE06's gap, and each method has its own lowest charge there. The elements have r²SCAN's structures and magnetic orders in each method, but for weak moments and moves worth under 0.05 eV, and any change that r²SCAN found in a larger supercell is added in each. Unless it's noted otherwise, the r²SCAN and rev-vdW-DF2 values are VASP's, shifted by our DFT code's difference from it on single points in r²SCAN. The HSE06 value comes from the same code and supercells as its levels, with no dispersion forces. The rev-vdW-DF2 value comes from single points in VASP on r²SCAN's structures and spins, at each charge within 0.5 eV of the lowest in r²SCAN. HSE06's and rev-vdW-DF2's formation energies haven't been checked against measurements.", "r²SCAN": {"program": "VASP, shifted towards our DFT code", "charge": 0, "energy_eV": -1.77}, "HSE06": {"program": "our DFT code", "charge": 0, "energy_eV": -1.48, "by_charge_with_fermi_level_at_valence_band_top_eV": {"0": -1.48}}, "rev-vdW-DF2": {"program": "VASP, shifted towards our DFT code", "charge": 0, "energy_eV": -1.55}, "agreement": {"on_the_sign": "they agree", "spread_eV": 0.29, "spread_as_percent_of_the_mean_size": 18}}, "explaining_quantities": {"about": "These are for the first supercell, and the charges that came out stable, except those whose energy is only an estimate. Each functional relaxes from the last one's structure, and stops once it's predicted to gain under 8 meV more (16 in r²SCAN, after its first step), so distances may be a few hundredths of an Å off its own minimum, or still the last one's. One k-point can split bonds that should be equal, by as much as 6% for a soft centre in a narrow gap, and so a splitting of that size doesn't show a real distortion. A guest's move off its site may be false too. Orbitals are Kohn–Sham ones at the supercell's one k-point, which misses the band edges, and count from that functional's own valence-band top with no correction for the cell's charge, so they aren't transition levels. The nearest atoms needn't all be bonded.", "host_band_edges_on_r²SCAN's_structure_with_the_mean_potentials_aligned": {"r²SCAN": {"valence_band_top_eV": 0.0, "conduction_band_bottom_eV": 1.95}, "HSE06": {"valence_band_top_eV": -0.34, "conduction_band_bottom_eV": 2.16}}, "host_static_permittivity_in_r²SCAN_principal_values": [9.2, 9.2, 9.2], "r²SCAN": {"moments_and_shares": "within VASP's atomic spheres", "nearest_atoms_of_the_replaced_atom_Å": {"Se": [2.47, 2.47, 2.47, 2.47]}, "by_charge": {"0": {"no_atom_moved_in_this_functional": true, "nearest_atoms_Å": {"Se": [2.75, 2.75, 2.75, 2.76]}, "guest_off_its_site_Å": 0.02, "largest_move_of_a_host_atom_Å": 0.29, "the_cell's_moment_μB": 0, "highest_filled_orbital": {"eV": -0.13, "percent_on_the_guest": 1}, "lowest_empty_orbital": {"eV": 2.84, "percent_on_the_guest": 0}}}}, "HSE06": {"moments_and_shares": "Hirshfeld's and Voronoi's, in our DFT code", "nearest_atoms_of_the_replaced_atom_Å": {"Se": [2.47, 2.47, 2.47, 2.47]}, "by_charge": {"0": {"no_atom_moved_in_this_functional": true, "nearest_atoms_Å": {"Se": [2.75, 2.75, 2.75, 2.76]}, "guest_off_its_site_Å": 0.02, "largest_move_of_a_host_atom_Å": 0.29, "the_cell's_moment_μB": 0, "highest_filled_orbital": {"eV": -0.15, "percent_on_the_guest": 1}, "lowest_empty_orbital": {"eV": 3.41, "percent_on_the_guest": 1}}}}, "DD-RSH-CAM": {"moments_and_shares": "Hirshfeld's and Voronoi's, in our DFT code", "nearest_atoms_of_the_replaced_atom_Å": {"Se": [2.47, 2.47, 2.47, 2.47]}, "by_charge": {"+2": {"nearest_atoms_Å": {"Se": [2.77, 2.77, 2.83, 3.09, 3.1, 3.19], "Zn": [3.09, 3.1, 3.22]}, "guest_off_its_site_Å": 1.89, "largest_move_of_a_host_atom_Å": 0.9, "the_cell's_moment_μB": 0, "highest_filled_orbital": {"eV": -0.2, "percent_on_the_guest": 1}, "lowest_empty_orbital": {"eV": 3.03, "percent_on_the_guest": 2}}, "0": {"nearest_atoms_Å": {"Se": [2.73, 2.73, 2.73, 2.74]}, "guest_off_its_site_Å": 0.02, "largest_move_of_a_host_atom_Å": 0.27, "the_cell's_moment_μB": 0, "highest_filled_orbital": {"eV": -0.15, "percent_on_the_guest": 1}, "lowest_empty_orbital": {"eV": 4.09, "percent_on_the_guest": 1}}}}}, "structure": {"host": {"relaxed_in": "r²SCAN", "relaxed_by": "our DFT code", "cell": {"a": 11.404}, "sites": [["Mg", "4a", 0, 0, 0], ["Zn", "4b", 0.5, 0.5, 0.5], ["Zn", "24g", 0.0001, 0.25, 0.25], ["Se", "16e", 0.128, 0.128, 0.128], ["Se", "16e", 0.6251, 0.6251, 0.6251]], "starting_structure": "an ordered model of a disordered alloy, made by putting other elements into a structure from the Materials Project or the Crystallography Open Database and relaxing it with the learned potential PET-OMat"}, "defect_in_r²SCAN": {"supercell_vectors_Å": [[0.0, 11.404, 0.0], [-11.404, 0.0, 0.0], [0.0, 0.0, 11.404]], "the_16_nearest_atoms_from_the_guest_by_charge_Å": {"0": [["Se", 1.58, 1.57, 1.61], ["Se", -1.61, 1.57, -1.58], ["Se", 1.58, -1.61, -1.57], ["Se", -1.59, -1.6, 1.6], ["Zn", -0.02, 2.89, -2.89], ["Zn", 2.89, 2.89, 0.02], ["Zn", 2.89, -0.02, -2.89], ["Zn", -2.92, -0.02, -2.89], ["Zn", -0.01, -2.92, -2.89], ["Zn", -0.02, 2.89, 2.92], ["Zn", -2.92, 2.89, 0.02], ["Zn", 2.89, -2.92, 0.02], ["Zn", 2.89, -0.02, 2.92], ["Zn", -2.92, -0.02, 2.91], ["Zn", -2.91, -2.92, 0.02], ["Zn", -0.01, -2.91, 2.92]]}}}, "notes": {"on all the methods": ["Charges from +2 to −2 were calculated, in a supercell of 64 atoms whose images lie 11.4 Å apart. There, at one mean-value k-point, away from Γ, VASP relaxed 40 defect structures with PBEsol, and then, with r²SCAN, the best at each charge that the defect held. A relaxation stops, often at its first step in the second functional, once it is predicted to gain under 4 meV more in the first or 8 meV in the second (16 after its first step), and that gain is counted. One that runs out of steps may have up to 50 meV left. The size correction (after Kumagai and Oba) uses a static permittivity of 9.2. Of the structures in PBEsol, 4 began from random distortions on the reported site, at a charge of 0. Where PBEsol left other forms near the best there, the lowest few were relaxed in r²SCAN too. That stage found no clearly lower state that is counted. Each of two sites of Zn had its own search through the charges. The numbers here are for the site Zn1, on which the defect costs least in r²SCAN, to within 0.1 eV, in mid-gap.", "The levels on the other site are only for information, and are from r²SCAN's energies in the first supercell, counted from HSE06's valence-band top. On Zn2 it costs 0.09 eV more in mid-gap, and has no level in the gap.", "An electron that might trap itself beside it wasn't sought.", "Only the nearest neighbours are listed, so longer bonds may be left out.", "An element's sites are numbered in the order in which the structure lists them.", "Every value leaves out spin–orbit coupling, which in r²SCAN narrows the host's gap by 0.12 eV (6%).", "The host was relaxed with its symmetry kept. On a coarser k-mesh that both codes took, VASP's gap with the supercell's PAW files differs from our DFT code's in HSE06 by −0.019 eV (−0.7%), and in DD-RSH-CAM by −0.023 eV (−0.7%).", "DD-RSH-CAM's share of exact exchange comes from the electronic permittivity in r²SCAN, and wasn't made self-consistent. Fitted to the screening in the random-phase approximation on r²SCAN's bands, its inverse range is 1.22 Å⁻¹.", "The search can still miss a lower structure. In 91 settled defects of a random sample, twelve further random starting structures at each charge that they held lowered the least energy at some Fermi level by over 0.1 eV in 11, in r²SCAN's first supercell. The median of those falls was 0.4 eV (17% of the gap), and the largest 1.9 eV. Counting unstable charges too, 27 of 424 states fell by over 0.1 eV. This record's values include no such further random structures.", "To scale any error here, 0.1 eV is 4% of this crystal's gap in HSE06. The tests and other runs of ours that the methods' notes cite mostly used earlier builds of the programs."], "on r²SCAN": ["Aligned by the mean electrostatic potential, HSE06's valence-band top lies 0.34 eV below r²SCAN's, and its conduction-band bottom 0.20 eV above r²SCAN's, whose gap is 1.95 eV with the supercell's settings. Unless it is said below, a deep level stays put while those edges move, so its depth changes by that edge's shift.", "With r²SCAN, VASP also relaxed the states that are stable or nearly so in a larger supercell, of 128 atoms whose images lie 16.1 Å apart, and corrected them likewise. That changed their energies by +0.01 eV at 0. The results include those changes, while the structures are the first cell's. Any other charge takes the change of the nearest one that was repeated. Counting from the valence-band top, the first cell alone gave no level in the gap.", "The defect is neutral at every Fermi level, with no level in the gap. No positive state was found to be stable in the gap (though the crossing (+2/0) lies only 0.25 eV inside the valence band).", "At a charge of 0, it has 4 Se at 2.75 Å, where Zn had 4 Se at 2.47 Å.", "At a charge of +2 it or the atoms near it can rearrange, but the best such structure that was found misses being stable by 0.50 eV where it comes nearest: it has 6 Se at 2.78 to 3.21 Å and 3 Zn at 3.07 to 3.21 Å, where Zn had 4 Se at 2.47 Å (of which 1 Se is now 3.75 Å away), and lies 1.9 Å off the site, and 2 Se atoms have moved 0.9 Å off their sites, and two Se have formed a bond of 2.43 Å.", "These energies put the crystal 8 meV per atom above its competing phases of other formulas, which is within the functional's error, so it is taken as level with them, which narrows the chemical potentials' range or fixes them.", "HSE06 often makes so wide a gap too narrow, by a few tenths of an eV or, in the widest, by over 2 eV, so levels may lie further from one edge or both than is given, and one just inside the true gap may be missed. The edges' error also passes into the formation energies of charged states, and of those with a shallow or localised carrier.", "The chemical potentials rest on energies at 0 K in r²SCAN, by our DFT code, of the elements, the host and any competing phases, each relaxed within its symmetry and searched for lower magnetic states in small cells. Those phases were picked from lists of known and predicted crystals by earlier calculations and learned potentials' estimates, so one may have been missed. Unmeasured cells that seem to be only the host with a little of the guest weren't counted.", "The formation energy depends only on the difference between the two chemical potentials, and other pairs may give the same."], "on HSE06": ["Our DFT code then relaxed the perfect cell and two of the defect's structures in HSE06, on the same lattice. The perfect cell's atoms hardly moved. The valence-band top and the gap of 2.50 eV are HSE06's by our DFT code for the crystal's own cell, whose atoms were relaxed likewise, but on a k-mesh and with its symmetry kept. That hardly changed the gap.", "At each structure's end our DFT code searched for a lower electronic state, with the net spin free. The atoms were held in that search, so it can miss a state that is lower only once they have moved. For the states that count it found none more than 0.03 eV lower.", "With r²SCAN, VASP also relaxed the states that are stable or nearly so in a larger supercell, of 128 atoms whose images lie 16.1 Å apart, and corrected them likewise. That changed their energies by +0.01 eV at 0. HSE06 wasn't run in that cell, and its energies at those charges are given the same changes. Any other charge takes the change of the nearest one that was repeated.", "The defect is neutral at every Fermi level, with no level found in the gap. No positive state was found to be stable in the gap (though the crossing (+2/0) lies only 0.20 eV inside the valence band). No negative state was found to be stable in the gap.", "Counting from the valence-band top, the study from r²SCAN's energies, in the same gap, has no level in the gap.", "At a charge of 0, it has 4 Se at 2.75 Å, where Zn had 4 Se at 2.47 Å.", "At a charge of +2 it can rearrange, but the best such structure that was found misses being stable by 0.40 eV where it comes nearest: it has 6 Se at 2.77 to 3.21 Å and 3 Zn at 3.09 to 3.22 Å, where Zn had 4 Se at 2.47 Å (of which 1 Se is now 3.73 Å away), and lies 1.9 Å off the site, and 2 Se atoms have moved 0.9 Å off their sites, and two Se have formed a bond of 2.40 Å.", "The defect's own relaxation in HSE06 gained 0.02 eV at +2 and 0.00 eV at 0.", "HSE06 often makes so wide a gap too narrow, by a few tenths of an eV or, in the widest, by over 2 eV, so levels may lie further from one edge or both than is given, and one just inside the true gap may be missed."], "on DD-RSH-CAM": ["Our DFT code then relaxed the perfect cell and two of the defect's structures in DD-RSH-CAM, on the same lattice. The perfect cell's atoms moved by up to 0.01 Å, which gained 0.02 eV, and the defect's structures were given the same moves beforehand. The valence-band top and the gap of 3.20 eV are DD-RSH-CAM's by our DFT code for the crystal's own cell, whose atoms were relaxed likewise, but on a k-mesh and with its symmetry kept. That hardly changed the gap. DD-RSH-CAM's share of exact exchange falls from 100% at short range to 16% at long range, which is the inverse of the crystal's electronic permittivity, and is half way between at 0.4 Å.", "At each structure's end our DFT code searched for a lower electronic state, with the net spin free. The atoms were held in that search, so it can miss a state that is lower only once they have moved. For the states that count it found none more than 0.03 eV lower.", "With r²SCAN, VASP also relaxed the states that are stable or nearly so in a larger supercell, of 128 atoms whose images lie 16.1 Å apart, and corrected them likewise. That changed their energies by +0.01 eV at 0. DD-RSH-CAM wasn't run in that cell, and its energies at those charges are given the same changes. Any other charge takes the change of the nearest one that was repeated.", "As the Fermi level rises through the gap, the defect's charge goes from +2 to 0. (+2/0) lies 0.09 eV above the valence-band top and 3.11 eV below the conduction-band bottom. It takes more than one electron at once, and there the charge +1 lies at most 0.09 eV higher (which is what a free hole adds to the charge of 0), so the size of any negative U isn't known. No negative state was found to be stable in the gap.", "Counting from the valence-band top, the study from r²SCAN's energies, in HSE06's gap of 2.5 eV, has no level in the gap.", "At a charge of 0, it has 4 Se at 2.73 Å, where Zn had 4 Se at 2.47 Å. At a charge of +2, it has 6 Se at 2.77 to 3.19 Å and 3 Zn at 3.09 to 3.22 Å, where Zn had 4 Se at 2.47 Å (of which 1 Se is now 3.70 Å away), and lies 1.9 Å off the site, and 2 Se atoms have moved 0.9 Å off their sites, and two Se have formed a bond of 2.38 Å.", "The defect's own relaxation in DD-RSH-CAM gained 0.05 eV at +2 and 0.01 eV at 0.", "That near the valence-band top, and at so high a charge, (+2/0) may not lie in the gap at all, given the error of the correction for the cell's size.", "This Ca has no valence electron left to give once the defect's charge is 0, so at +2 the further holes are on the host's atoms."]}, "run_times": ["HSE06 single point, with a search for lower states, in our DFT code (64 atoms): 235 s on 8 vCPUs (AMD EPYC).", "HSE06 relaxation, with a search for lower states, in our DFT code, 3 runs (64 atoms): 91 to 417 s each on 8 vCPUs (AMD EPYC, Intel Xeon).", "HSE06 band edges of the host in our DFT code (16 atoms): 20 s on 16 vCPUs (AMD EPYC).", "HSE06 relaxation of the host's own cell in our DFT code (16 atoms): 105 s on 8 vCPUs (Intel Xeon).", "HSE06 band edges of the host in our DFT code (16 atoms): 64 s on 8 vCPUs (AMD EPYC).", "DD-RSH-CAM single point, with a search for lower states, in our DFT code (64 atoms): 280 s on 8 vCPUs (AMD EPYC).", "DD-RSH-CAM relaxation, with a search for lower states, in our DFT code, 3 runs (64 atoms): 210 to 696 s each on 8 vCPUs (AMD EPYC, Intel Xeon).", "DD-RSH-CAM band edges of the host in our DFT code (16 atoms): 48 s on 16 vCPUs (AMD EPYC).", "DD-RSH-CAM relaxation of the host's own cell in our DFT code (16 atoms): 224 s on 8 vCPUs (Intel Xeon).", "DD-RSH-CAM band edges of the host in our DFT code (16 atoms): 260 s on 8 vCPUs (Intel Xeon).", "HSE06 single point of a reference in our DFT code, 2 runs (1 to 2 atoms): 12 to 15 s each on 8 vCPUs (AMD EPYC).", "r²SCAN single point, with a search for lower states, in our DFT code, 2 runs (64 atoms): 57 to 162 s each on 8 vCPUs (AMD EPYC, Intel Xeon).", "r²SCAN single point of a reference in our DFT code, 2 runs (1 to 2 atoms): 4 s each on 8 vCPUs (AMD EPYC)."]}